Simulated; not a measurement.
{"formula": "Rb3FeS3", "space_group": "P2_1/c", "property": "phonon spectrum", "method": {"name": "harmonic phonons by finite displacements in r²SCAN+rVV10", "program": "The DFT code for the forces and phonopy 4.13 for the interpolation, with our own scripts for the force constants and sums", "known_error": "In our tests of r²SCAN on magnetic insulators, mostly with a U, the highest optical frequency at Γ, without any longitudinal shift, was typically 1% from the measured one and at worst 35% (17 crystals), and the entropy, which lacks the spins' part, up to 22% too low (4)."}, "notes": ["The force constants are from frozen waves at 8 distinct wavevectors, on a superlattice that is at least 15 Å across.", "The LO–TO splitting is from Born charges and ε∞ found by perturbation theory with PBEsol+U, on the crystal as relaxed in PBEsol+U, with a U of 3.5 eV on Fe, so the longitudinal modes and the highest frequency are less sure than the rest.", "The optical frequencies at Γ are without the shift of the longitudinal modes.", "The sums over the modes are given whether or not the crystal survives to each temperature, and leave out anharmonicity, thermal expansion and the spins' part.", "An instability between the calculated wavevectors could be missed, as could a weak one to a uniform strain.", "The Debye temperature is that of a Debye spectrum with the same mean frequency, and can lie far from the usual one, which rests on the sound waves.", "The dispersion's lines are in the reciprocal axes of the conventional cell, and run from Γ up to the wave that doubles the primitive cell. A point with * is interpolated, which is least sure for the lowest branches, and can make a real mode imaginary. At ζ = 0 the longitudinal modes have their shift for that direction.", "Wavevectors q are in the reciprocal axes of the conventional cell.", "The remaining notes are on the crystal's structure and ground state.", "Without a U, the gap in r²SCAN+rVV10 of a compound with moments on an open d shell can be several times too narrow.", "r²SCAN+rVV10 can choose the wrong magnetic order, or give one to a crystal that really has none."], "structure": {"cell": {"a": 7.924, "b": 12.754, "c": 10.262, "beta": 127.07}, "sites": [["Rb", "4e", 0.1121, 0.1349, 0.4853], ["Rb", "4e", 0.1441, 0.0758, 0.8886], ["Rb", "4e", 0.3725, 0.6874, 0.578], ["Fe", "4e", 0.4379, 0.0557, 0.3491], ["S", "4e", 0.1509, 0.1602, 0.196], ["S", "4e", 0.3603, 0.6096, 0.883], ["S", "4e", 0.3815, 0.5531, 0.2553]], "relaxed_in": "r²SCAN+rVV10", "starting_structure": "a calculated one from the Materials Project"}, "values": {"has_imaginary_modes": false, "highest_frequency_cm-1": 373, "optical_frequencies_at_gamma_cm-1": [26, 30, 37, 38, 39, 41, 42, 52, 53, 54, 60, 60, 63, 63, 66, 66, 68, 68, 69, 70, 73, 74, 77, 79, 81, 84, 86, 86, 88, 88, 91, 97, 99, 100, 100, 108, 110, 112, 113, 114, 115, 118, 119, 124, 126, 129, 131, 147, 147, 148, 148, 156, 158, 165, 168, 174, 175, 178, 182, 184, 185, 201, 203, 204, 206, 284, 285, 299, 301, 322, 326, 331, 333, 336, 337, 342, 342, 344, 354, 355, 361], "highest_longitudinal_frequency_at_gamma_cm-1": 373, "frequencies_at_zone_boundary_cm-1": {"q = (0, 1/2, 0)": [18, 18, 22, 22, 34, 34, 40, 40, 44, 44, 51, 51, 54, 54, 60, 60, 66, 66, 66, 66, 68, 68, 73, 73, 76, 76, 81, 81, 81, 81, 86, 86, 89, 89, 98, 98, 102, 102, 110, 110, 112, 112, 116, 116, 123, 123, 128, 128, 131, 131, 148, 148, 150, 150, 158, 158, 166, 166, 176, 176, 179, 179, 185, 185, 202, 202, 206, 206, 284, 284, 300, 300, 325, 325, 332, 332, 340, 340, 341, 341, 355, 355, 359, 359], "q = (0, 0, 1/2)": [24, 24, 32, 32, 38, 38, 41, 41, 50, 50, 52, 52, 55, 55, 57, 57, 64, 64, 68, 68, 70, 70, 72, 72, 74, 74, 77, 77, 82, 82, 84, 84, 89, 89, 91, 91, 105, 105, 106, 106, 114, 114, 114, 114, 119, 119, 126, 126, 131, 131, 148, 148, 150, 150, 162, 162, 163, 163, 175, 175, 176, 176, 186, 186, 204, 204, 208, 208, 285, 285, 302, 302, 332, 332, 335, 335, 340, 340, 342, 342, 348, 348, 361, 361], "q = (1/2, 0, 1/2)": [25, 25, 32, 32, 39, 39, 50, 50, 51, 51, 52, 52, 56, 56, 59, 59, 60, 60, 63, 63, 68, 68, 74, 74, 76, 76, 78, 78, 80, 80, 83, 83, 88, 88, 93, 93, 104, 104, 112, 112, 112, 112, 115, 115, 118, 118, 127, 127, 131, 131, 145, 145, 148, 148, 160, 160, 166, 166, 176, 176, 176, 176, 188, 188, 202, 202, 205, 205, 284, 284, 300, 300, 323, 323, 331, 331, 338, 338, 348, 348, 355, 355, 368, 368], "q = (1/2, 0, 0)": [26, 30, 31, 33, 34, 34, 44, 46, 46, 47, 48, 50, 54, 57, 59, 59, 60, 64, 64, 65, 69, 70, 72, 74, 75, 76, 79, 81, 84, 85, 90, 92, 92, 94, 94, 98, 103, 103, 105, 106, 107, 107, 116, 117, 117, 118, 124, 126, 129, 132, 147, 147, 147, 148, 160, 163, 163, 166, 172, 174, 179, 180, 187, 188, 201, 201, 202, 204, 285, 285, 301, 302, 324, 327, 332, 333, 338, 338, 344, 348, 351, 362, 362, 365], "q = (1/2, 1/2, 0)": [28, 28, 36, 36, 37, 37, 42, 42, 47, 47, 50, 50, 54, 54, 57, 57, 62, 62, 64, 64, 70, 70, 73, 73, 76, 76, 81, 81, 85, 85, 88, 88, 90, 90, 96, 96, 106, 106, 106, 106, 108, 108, 115, 115, 119, 119, 125, 125, 131, 131, 146, 146, 149, 149, 161, 161, 165, 165, 174, 174, 178, 178, 189, 189, 201, 201, 203, 203, 285, 285, 302, 302, 326, 326, 332, 332, 336, 336, 347, 347, 357, 357, 364, 364], "q = (0, 1/2, 1/2)": [29, 29, 31, 31, 40, 40, 43, 43, 44, 44, 53, 53, 54, 54, 58, 58, 65, 65, 65, 65, 70, 70, 73, 73, 74, 74, 78, 78, 82, 82, 84, 84, 90, 90, 94, 94, 102, 102, 107, 107, 114, 114, 116, 116, 117, 117, 127, 127, 130, 130, 148, 148, 150, 150, 162, 162, 163, 163, 175, 175, 176, 176, 186, 186, 203, 203, 208, 208, 285, 285, 302, 302, 331, 331, 332, 332, 341, 341, 343, 343, 351, 351, 360, 360], "q = (1/2, 1/2, 1/2)": [30, 30, 30, 30, 34, 34, 47, 47, 49, 49, 55, 55, 56, 56, 60, 60, 62, 62, 64, 64, 68, 68, 74, 74, 76, 76, 79, 79, 79, 79, 86, 86, 90, 90, 94, 94, 100, 100, 111, 111, 113, 113, 113, 113, 119, 119, 127, 127, 130, 130, 146, 146, 148, 148, 160, 160, 166, 166, 176, 176, 177, 177, 188, 188, 203, 203, 205, 205, 284, 284, 300, 300, 323, 323, 331, 331, 340, 340, 342, 342, 361, 361, 364, 364]}, "dispersion_cm-1": {"(ζ, 0, 0)": {"ζ = 0": [0, 0, 0, 26, 30, 38, 39, 39, 41, 42, 52, 53, 54, 60, 60, 63, 63, 66, 68, 68, 68, 69, 70, 73, 74, 77, 79, 81, 84, 86, 87, 88, 88, 91, 97, 99, 100, 100, 108, 111, 113, 115, 115, 117, 118, 124, 126, 128, 130, 131, 147, 147, 148, 148, 156, 165, 165, 168, 174, 175, 178, 182, 184, 187, 201, 203, 204, 206, 284, 285, 300, 301, 326, 326, 331, 333, 336, 337, 342, 344, 351, 355, 361, 367], "ζ = 1/4*": [19, 20, 28, 34, 38, 39, 40, 42, 48, 49, 53, 54, 55, 56, 57, 59, 61, 63, 64, 66, 67, 68, 71, 72, 75, 76, 77, 78, 82, 82, 86, 89, 91, 92, 97, 100, 100, 102, 107, 108, 112, 114, 117, 118, 119, 122, 125, 126, 129, 131, 146, 147, 149, 149, 158, 162, 165, 167, 174, 175, 178, 179, 186, 188, 201, 202, 203, 205, 284, 285, 300, 302, 325, 327, 331, 333, 336, 337, 344, 345, 351, 358, 363, 365], "ζ = 1/2": [26, 30, 31, 33, 34, 34, 44, 46, 46, 47, 48, 50, 54, 57, 59, 59, 60, 64, 64, 65, 69, 70, 72, 74, 75, 76, 79, 81, 84, 85, 90, 92, 92, 94, 94, 98, 103, 103, 105, 106, 107, 107, 116, 117, 117, 118, 124, 126, 129, 132, 147, 147, 147, 148, 160, 163, 163, 166, 172, 174, 179, 180, 187, 188, 201, 201, 202, 204, 285, 285, 301, 302, 324, 327, 332, 333, 338, 338, 344, 348, 351, 362, 362, 365]}, "(0, ζ, 0)": {"ζ = 0": [0, 0, 0, 28, 36, 37, 39, 39, 41, 42, 52, 53, 54, 60, 62, 63, 63, 66, 66, 68, 68, 69, 70, 73, 74, 77, 79, 81, 84, 86, 86, 88, 88, 91, 97, 99, 100, 100, 108, 111, 112, 113, 115, 117, 119, 124, 126, 129, 130, 137, 147, 148, 148, 150, 158, 159, 165, 168, 174, 175, 178, 182, 185, 185, 201, 203, 204, 207, 284, 285, 299, 302, 322, 329, 331, 333, 337, 339, 342, 344, 354, 355, 357, 361], "ζ = 1/4*": [9, 12, 19, 25, 31, 37, 39, 40, 41, 43, 52, 53, 55, 56, 58, 64, 65, 66, 66, 67, 68, 69, 73, 74, 75, 75, 79, 79, 83, 84, 87, 87, 90, 90, 97, 99, 100, 102, 108, 111, 113, 113, 114, 117, 121, 124, 126, 130, 130, 135, 147, 148, 149, 150, 158, 159, 165, 168, 175, 175, 178, 181, 185, 185, 201, 202, 205, 207, 284, 285, 300, 301, 323, 328, 332, 333, 338, 340, 342, 343, 354, 355, 357, 360], "ζ = 1/2": [18, 18, 22, 22, 34, 34, 40, 40, 44, 44, 51, 51, 54, 54, 60, 60, 66, 66, 66, 66, 68, 68, 73, 73, 76, 76, 81, 81, 81, 81, 86, 86, 89, 89, 98, 98, 102, 102, 110, 110, 112, 112, 116, 116, 123, 123, 128, 128, 131, 131, 148, 148, 150, 150, 158, 158, 166, 166, 176, 176, 179, 179, 185, 185, 202, 202, 206, 206, 284, 284, 300, 300, 325, 325, 332, 332, 340, 340, 341, 341, 355, 355, 359, 359]}, "(0, 0, ζ)": {"ζ = 0": [0, 0, 0, 26, 30, 38, 39, 39, 41, 42, 52, 53, 54, 60, 60, 63, 63, 66, 66, 68, 68, 69, 70, 73, 74, 77, 79, 81, 84, 86, 88, 88, 88, 91, 97, 99, 100, 102, 108, 111, 113, 114, 115, 115, 118, 124, 125, 126, 129, 131, 147, 147, 148, 151, 156, 160, 165, 168, 174, 175, 178, 182, 184, 186, 201, 204, 206, 208, 284, 285, 301, 301, 326, 331, 333, 336, 337, 340, 342, 344, 347, 355, 357, 361], "ζ = 1/4*": [16, 18, 28, 30, 34, 36, 41, 41, 44, 46, 49, 51, 54, 56, 58, 60, 61, 66, 67, 67, 69, 70, 71, 72, 75, 77, 80, 80, 82, 85, 85, 87, 88, 90, 94, 98, 102, 104, 106, 109, 111, 113, 115, 117, 118, 123, 125, 126, 130, 131, 147, 148, 150, 150, 159, 161, 164, 166, 175, 175, 176, 178, 186, 186, 202, 204, 207, 208, 285, 285, 302, 302, 330, 332, 333, 336, 337, 341, 341, 345, 346, 350, 360, 361], "ζ = 1/2": [24, 24, 32, 32, 38, 38, 41, 41, 50, 50, 52, 52, 55, 55, 57, 57, 64, 64, 68, 68, 70, 70, 72, 72, 74, 74, 77, 77, 82, 82, 84, 84, 89, 89, 91, 91, 105, 105, 106, 106, 114, 114, 114, 114, 119, 119, 126, 126, 131, 131, 148, 148, 150, 150, 162, 162, 163, 163, 175, 175, 176, 176, 186, 186, 204, 204, 208, 208, 285, 285, 302, 302, 332, 332, 335, 335, 340, 340, 342, 342, 348, 348, 361, 361]}}, "density_of_states": {"bin_width_cm-1": 20, "percent_of_modes": [1, 7, 11, 15, 10, 11, 5, 5, 9, 2, 5, 0, 0, 0, 3, 2, 7, 5, 2]}, "mean_frequency_cm-1": 146, "mean_frequency_by_element_cm-1": {"Rb": 74, "Fe": 207, "S": 199}, "debye_temperature_of_the_mean_frequency_K": 281, "widest_gap_cm-1": 75, "branch_groups": [{"branches": 50, "range_cm-1": [0, 137], "kinetic_energy_percent": {"Rb": 69, "S": 22}}, {"branches": 14, "range_cm-1": [145, 189], "kinetic_energy_percent": {"S": 74, "Fe": 19}}, {"branches": 4, "range_cm-1": [201, 209], "kinetic_energy_percent": {"S": 88}}, {"branches": 2, "range_cm-1": [284, 285], "kinetic_energy_percent": {"S": 71, "Fe": 28}}, {"branches": 2, "range_cm-1": [299, 302], "kinetic_energy_percent": {"S": 87, "Fe": 13}}, {"branches": 12, "range_cm-1": [322, 373], "kinetic_energy_percent": {"S": 67, "Fe": 32}}], "zero_point_energy_meV_per_atom": 27.2, "vibrational_free_energy_meV_per_atom": {"50 K": 26, "100 K": 19, "200 K": -6, "298 K": -43, "600 K": -199, "1000 K": -464}, "vibrational_entropy_J_per_K_mol_atoms": {"50 K": 7.5, "100 K": 17.3, "200 K": 31.2, "298 K": 40.4, "600 K": 57.3, "1000 K": 69.9}, "isochoric_heat_capacity_J_per_K_mol_atoms": {"50 K": 10.9, "100 K": 17.5, "200 K": 22.1, "298 K": 23.5, "600 K": 24.6, "1000 K": 24.8}, "isochoric_specific_heat_at_298_K_J_per_g_K": 0.404, "mean_on_site_force_constant_N_per_m": {"Rb": 33, "Fe": 181, "S": 92}, "rms_displacement_along_one_axis_at_298_K_Å": {"Rb": 0.173, "Fe": 0.124, "S": 0.147}, "rms_displacement_along_one_axis_at_0_K_Å": {"Rb": 0.057, "Fe": 0.048, "S": 0.062}, "rms_displacement_by_axis_at_298_K_Å": {"Rb": {"a": 0.17, "b": 0.188, "c": 0.172}, "Fe": {"a": 0.125, "b": 0.125, "c": 0.127}, "S": {"a": 0.147, "b": 0.156, "c": 0.145}}}, "ground_state": {"method": "r²SCAN+rVV10", "program": "dft", "energy_above_hull_meV_per_atom": 0, "magnetic_order": "antiferromagnetic"}, "notes_on_the_results": {"notes": ["The zone's boundary is listed only where a wave doubles the cell. The softest mode there has 63% of its kinetic energy on Rb, 23% on S and 13% on Fe.", "The forces are those of its calculated antiferromagnetic order at 0 K."]}, "run_times": {"this_property": ["r²SCAN+rVV10 single point, 191 runs (spin-polarised): from 40 s (56 atoms, 16 k-points) to 3.0 min (112 atoms, 8 k-points) on 16 vCPUs, summing to 5.2 h.", "PBEsol+U single point, 2 runs (56 atoms, spin-polarised): 15 s (8 k-points) and 37 s (36 k-points) on 16 vCPUs (AMD EPYC).", "PBEsol+U relaxation (56 atoms, 8 k-points, spin-polarised, 6 steps): 31 s on 16 vCPUs (AMD EPYC).", "PBEsol+U single point with band energies, 3 runs (56 atoms, 36 k-points, spin-polarised): from 54 s (bands at 12 k-points) to 2.1 min (bands at 45 k-points) on 16 vCPUs (AMD EPYC), summing to 4.1 min.", "PBEsol+U DFPT permittivity and Born charges with their ground state (56 atoms, 12 k-points, further k-points of its own for the field's response, spin-polarised): 3.9 min on 16 vCPUs (AMD EPYC).", "phonopy, phonon spectrum and thermal properties from given force constants (28 atoms): 5 s on 4 vCPUs (AMD EPYC).", "phonopy, phonon density of states from given force constants (28 atoms): 2 s on 4 vCPUs (AMD EPYC).", "phonopy, phonon dispersion from given force constants (28 atoms): 2 s on 4 vCPUs (AMD EPYC).", "Together these used 86 vCPU-hours."]}}